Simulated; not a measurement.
{"formula": "La2CoSi2", "space_group": "C2/m", "property": "a calculation that gave no result", "of": {"calculation": "the spins' linear response", "settings": {"transition": "Néel", "functional": "r2SCAN"}}, "method": {"name": "the spins' linear response, for the crystal as relaxed in r²SCAN", "program": "dft"}, "notes": ["The remaining notes are on the crystal's structure and ground state.", "r²SCAN puts the magnetic metals Cr, Fe and Co too low in energy beside many of their compounds, so one that has been made can seem unstable, most of all where that element is among its competing phases.", "r²SCAN can give a metal moments that are too large, or that the real one lacks, and can choose the wrong order."], "caution": "The crystal's structure or ground state is in some doubt; see the notes after the results.", "structure": {"cell": {"a": 11.199, "b": 4.247, "c": 10.871, "beta": 118.38}, "sites": [["La", "4i", 0.1137, 0, 0.4055], ["La", "4i", 0.2929, 0, 0.8558], ["Co", "4i", 0.4612, 0, 0.1998], ["Si", "4i", 0.0387, 0, 0.9117], ["Si", "4i", 0.403, 0, 0.3819]], "relaxed_in": "r²SCAN", "starting_structure": "a guess, made by putting other elements into a known structure and scaling its cell"}, "ground_state": {"method": "r²SCAN", "program": "dft", "energy_above_hull_meV_per_atom": 86, "magnetic_order": "antiferromagnetic"}, "notes_on_the_results": {"notes": ["The calculation in r²SCAN gave no ordering temperature. The response couldn't be completed, as happens where a moment dies on the finer mesh or the state is unstable, so there are no values.", "The remaining notes are on the crystal's structure and ground state.", "Another structure of this formula, one built by analogy in space group C2/m too but with its atoms arranged differently, lies 6 meV per atom below the crystal.", "In its magnetic order, a distortion shifts atoms by up to 0.02 Å, which is averaged out in the structure that is given."]}, "run_times": {"this_calculation": ["r²SCAN single point (20 atoms, 48 k-points, spin-polarised, light settings): 25 s on 16 vCPUs (Intel Xeon).", "r²SCAN single point with exchange couplings, stopped by an error (20 atoms, 270 k-points, spin-polarised): 12 min on 32 vCPUs (Intel Xeon).", "Together these used 6.3 vCPU-hours."]}}